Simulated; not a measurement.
{"formula": "BiB3O6", "space_group": "Pca2_1", "property": "Pockels effect", "method": {"name": "r²SCAN perturbation theory for χ⁽²⁾, the Raman tensors, the Born charges and the vibrations at Γ, in a clamped cell at 0 K and at low optical frequency", "program": "The DFT code, with our own scripts for combining those by Veithen, Gonze and Ghosez's formula", "known_error": "In our tests on ten bulk crystals with gaps over 1.5 eV in r²SCAN, a main entry was typically 16% from the measured one and 0.6 to 1.3 times it, but three or four times off against films of AlN and GaN, and other entries were rougher."}, "notes": ["r is in Voigt's notation, with x, y and z along a, b and c. Symmetry gives the entries that aren't listed, and all change sign in the inverted crystal.", "Each largest value is over all polarisations of the light and directions of the field. The field's sense, which isn't given, is the one that makes r positive, and its parts' signs follow that.", "A field E changes the refractive index n by −n³rE/2.", "Where a cation has a lone pair, as Pb, Bi and Sn can, r²SCAN can greatly overstate the polar distortion, as it did in PbTiO₃ and Sn₂P₂S₆.", "The tests that give the known error had no compound of Bi.", "The values leave out spin–orbit coupling.", "The remaining notes are on the crystal's structure and ground state.", "With spin–orbit coupling a gap in r²SCAN is usually too narrow, so it needn't be nearer the real one than the gap without."], "values": {"largest_r_pm_per_V": 7.89, "largest_n3r_pm_per_V": 69.9, "largest_n3r_over_the_permittivity_along_the_field_pm_per_V": 2.61, "of_the_largest_r": {"light_polarised": "along c", "field": "along c", "electrons_part_pm_per_V": -0.22, "ions_part_pm_per_V": 8.12, "clamped_permittivity_along_the_field": 26.8, "vibrations_that_give_most": [{"frequency_cm-1": 100, "part_pm_per_V": 6.74, "kinetic_energy": "48% on O, 36% on Bi and 16% on B"}]}, "r_pm_per_V": {"r33": -7.89, "r13": -4.59, "r23": -3.77, "r51": -1.52, "r42": -1.1}, "electrons_parts_pm_per_V": {"r33": 0.22, "r13": -0.61, "r23": -0.45, "r51": -0.58, "r42": -0.43}, "ions_parts_pm_per_V": {"r33": -8.12, "r13": -3.98, "r23": -3.32, "r51": -0.95, "r42": -0.67}, "refractive_indices_for_light_polarised": {"along a": 2.013, "along b": 2.031, "along c": 2.069}}, "measured": ["Measured on Bi(BO2)3 (C2): refractive index 1.7806 (at 589 nm, least principal value).", "Measured on BiB3O6 (C2): refractive index 1.919 (single crystal, greatest principal value).", "Measured on Bi(BO2)3 (C2): refractive index 1.8111 (at 589 nm, middle principal value).", "Measured on BiB3O6 (C2): refractive index 1.7585 (single crystal, least principal value)."], "structure": {"cell": {"a": 18.464, "b": 4.461, "c": 4.288}, "sites": [["Bi", "4a", 0.1622, 0.1548, 0], ["B", "4a", 0.0016, 0.8245, 0.0808], ["B", "4a", 0.0723, 0.6717, 0.5529], ["B", "4a", 0.2128, 0.634, 0.5298], ["O", "4a", 0.0181, 0.8722, 0.7263], ["O", "4a", 0.0602, 0.3617, 0.628], ["O", "4a", 0.0679, 0.7365, 0.2231], ["O", "4a", 0.1458, 0.7572, 0.6621], ["O", "4a", 0.2116, 0.3093, 0.5374], ["O", "4a", 0.2244, 0.7466, 0.2114]], "relaxed_in": "r²SCAN", "starting_structure": "a calculated one from the Materials Project"}, "ground_state": {"method": "r²SCAN", "program": "dft", "energy_above_hull_meV_per_atom": 0, "magnetic_order": "none"}, "notes_on_the_results": {"notes": ["The electrons' response keeps r²SCAN's own gap, which is about 4.6 eV on its k-mesh, though a mesh can miss the band edges. The cell is clamped, as above its acoustic resonances, so the part that a piezoelectric strain adds is left out.", "The product n³r is largest for about the same light and field as r.", "The ratio of n³r to the clamped permittivity along the field is largest for about the same light and field as r.", "The remaining notes are on the crystal's structure and ground state.", "Without spin–orbit coupling, a wide gap in r²SCAN of an oxide of Bi is typically within about 10% of the measured edge of absorption."]}, "run_times": {"this_property": ["r²SCAN DFPT Raman tensors and χ⁽²⁾ with their ground state (40 atoms, 16 k-points, 50-point k-mesh for the density and further k-points of its own for the field's response): 2.7 min on 16 vCPUs (AMD EPYC).", "r²SCAN DFPT Γ-point phonons, permittivity and Born charges with their ground state (40 atoms, 30 k-points, further k-points of its own for the field's response): 2.3 min on 16 vCPUs (AMD EPYC).", "Together these used 80 vCPU-minutes."]}}